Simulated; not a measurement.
{"formula": "TlTiO(PO4)", "space_group": "Pna2_1", "property": "effective masses", "method": {"name": "r²SCAN without spin–orbit coupling or phonons, as the bare bands' conductivity masses, averaged over each edge's carriers at 300 K", "program": "The DFT code and BoltzTraP2 26.3.1"}, "notes": ["A carrier's mass is the harmonic mean over directions.", "The distance to the next band is the least at one k-point, among the states within 0.1 eV of the edge.", "Coordinates of k are in the reciprocal axes of the conventional cell.", "The remaining notes are on the crystal's structure and ground state.", "In a wide-gap oxide of Ti, V, Nb, Ta, Mo or W, the gap in r²SCAN is typically 0 to 15% below the measured edge of absorption, by our tests."], "caution": "Some of these results are doubtful; see the notes after them.", "structure": {"cell": {"a": 12.955, "b": 6.502, "c": 10.562}, "sites": [["Tl", "4a", 0.1026, 0.1925, 0], ["Tl", "4a", 0.1171, 0.788, 0.2446], ["Ti", "4a", 0.1298, 0.4997, 0.5689], ["Ti", "4a", 0.2448, 0.7643, 0.8199], ["P", "4a", 0.0016, 0.3369, 0.3135], ["P", "4a", 0.1815, 0.005, 0.5618], ["O", "4a", 0.0123, 0.5404, 0.6891], ["O", "4a", 0.0139, 0.4852, 0.425], ["O", "4a", 0.0937, 0.8026, 0.8343], ["O", "4a", 0.0999, 0.2056, 0.2969], ["O", "4a", 0.1146, 0.195, 0.5884], ["O", "4a", 0.1158, 0.8146, 0.5317], ["O", "4a", 0.2228, 0.4635, 0.4332], ["O", "4a", 0.2222, 0.5505, 0.6878], ["O", "4a", 0.2488, 0.4626, 0.1775], ["O", "4a", 0.2457, 0.5456, 0.9482]], "relaxed_in": "r²SCAN", "starting_structure": "a measured one from the Crystallography Open Database"}, "values": {"electron_mass_mₑ": 4.9, "electron_masses_by_direction_mₑ": {"along c": 2.8, "along b": 6.2, "along a": 12}, "electron_density_of_states_mass_mₑ": 4.9, "effective_density_of_conduction_states_at_300_K_per_cm3": 2.7e+20, "conduction_bottom_at": "Γ", "distance_to_the_next_conduction_band_eV": 0.0, "hole_mass_mₑ": 2.4, "hole_masses_by_direction_mₑ": {"along a": 1.8, "along b": 2.0, "along c": 5.5}, "hole_density_of_states_mass_mₑ": 3.4, "effective_density_of_valence_states_at_300_K_per_cm3": 1.6e+20, "valence_top_at": "near k = (0, 0, 0.39)", "distance_to_the_next_valence_band_eV": 0.0}, "ground_state": {"method": "r²SCAN", "program": "dft", "energy_above_hull_meV_per_atom": 0, "magnetic_order": "none"}, "notes_on_the_results": {"notes": ["HSE06 puts the valence top at Γ, so the holes' masses may differ from these."], "on_the_method": {"known_error": "We have no test on bands as narrow as its electrons', whose masses depend strongly on the functional, and whose real carriers often hop as small polarons, while in our tests the holes' masses of nine semiconductors were 13% off HSE06's."}}, "run_times": {"this_property": ["r²SCAN single point with band energies, 7 runs (64 atoms, 12 k-points): from 15 s (bands at 1 k-point) to 13 min (bands at 320 k-points) on 16 vCPUs (Intel Xeon), summing to 35 min.", "BoltzTraP2, band interpolation and Boltzmann transport (64 atoms, 19 bands, 374 irreducible k-points): 7 s on 4 vCPUs (AMD EPYC).", "Together these used 9.4 vCPU-hours."]}}